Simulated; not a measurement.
{"formula": "AgMn3(CO3)4", "space_group": "R32", "property": "orbital make-up of the electronic states", "method": {"name": "r²SCAN+U (U = 1.7 eV on Mn), with Löwdin's projections of the states", "program": "our DFT code", "known_error": "In our tests on eleven compounds of Cr to Ni, VASP's U, which acts on other orbitals than our DFT code's, gave the d states 1 to 9 points more of the valence edge, in one made the lowest empty state another band's, and moved the d states' centre up by up to 0.4 eV and the anion's p down by up to 0.6 in the five where those were compared, while another choice of orbitals often changes a share by 10 to 60% of itself."}, "notes": ["Our DFT code projects the states on free atoms' orbitals, made orthogonal by Löwdin's method, and our own script averages over energy, so counts and shares are approximate.", "A shell's centre is the mean energy of the middle 80% of its filled states, over all its element's atoms, and its marks are the means around their 10% and 90% points. Its count includes its share of the bonds, so a formally empty shell has one too.", "What a shell has below the lowest energy that is counted, as in the 2s bands of N, O and F, is left out, so its count can be short.", "Energies are from the Fermi level, and states are counted down to −12 eV. A shell may have gaps between its marks, so its centre is a mean and needn't be a level. Weight in a distant band can pull a mark far out, and the centre too.", "The U lowers the filled states of the shell that it acts on and raises the empty ones, so these figures depend on its size.", "Densities of states are of both spins, and are converged to about 5%, except beside narrow peaks and in dips. Those at the Fermi level are averaged over about 0.1 eV, so beside a steep edge they take in its tail.", "The rest of the states lies in shells that aren't named, such as most elements' outer s, or in no orbital, as between the atoms. Most metals' empty p shells aren't projected on, so their neighbours' counts and shares take in part of that weight.", "The remaining notes are on the crystal's structure and ground state.", "r²SCAN+U can choose the wrong magnetic order, or give one to a crystal that really has none."], "caution": "The crystal's structure or ground state is in some doubt; see the notes after the results.", "structure": {"cell": {"a": 9.689, "c": 7.974}, "sites": [["Ag", "3a", 0, 0, 0], ["Mn", "9d", 0.5355, 0, 0], ["C", "3b", 0, 0, 0.5], ["C", "9e", 0.4629, 0, 0.5], ["O", "9e", 0.5969, 0, 0.5], ["O", "9e", 0.8676, 0, 0.5], ["O", "18f", 0.0008, 0.2019, 0.8085]], "relaxed_in": "r²SCAN+U (U = 1.7 eV on Mn)", "starting_structure": "a calculated one from the Alexandria database"}, "values": {"filled_shells": {"Ag 4d": {"electrons_per_atom": 9.9, "centre_eV": -1.46, "lower_mark_eV": -3.3, "upper_mark_eV": -0.7}, "Mn 3d": {"electrons_per_atom": 5.1, "centre_eV": -2.89, "lower_mark_eV": -5.7, "upper_mark_eV": -0.7}, "C 2p": {"electrons_per_atom": 1.4, "centre_eV": -7.41, "lower_mark_eV": -8.3, "upper_mark_eV": -5.4}, "O 2p": {"electrons_per_atom": 4.8, "centre_eV": -4.64, "lower_mark_eV": -8.8, "upper_mark_eV": -1.6}}, "states_at_the_fermi_level_per_eV_per_atom": 0.27, "mean_states_per_eV_per_atom_in_ranges_from_the_fermi_level": {"−1.5 to 0 eV": 0.48, "−0.3 to 0 eV": 0.31, "0 to 0.3 eV": 0.17, "0 to 1.5 eV": 0.033}, "shares_at_the_fermi_level_percent": {"O 2p": 51, "Mn 3d": 40, "Ag 4d": 5, "C 2p": 1, "the rest": 3}, "states_at_the_fermi_level_per_eV_per_atom_of_its_element": {"Ag 4d": 0.28, "Mn 3d": 0.72, "C 2p": 0.018, "O 2p": 0.24}}, "ground_state": {"method": "r²SCAN+U", "program": "our DFT code", "energy_above_hull_meV_per_atom": 14, "magnetic_order": "ferromagnetic"}, "notes_on_the_results": {"notes": ["Within 1.5 eV of the Fermi level the density of states, per eV and atom and averaged over about 0.1 eV, is highest (0.90) at −1.25 eV. It stays above half of that from −1.53 to −1.12 eV, which reaches beyond those 1.5 eV. Within 1.5 eV of the Fermi level it is lowest (0.000) at the upper end of that range.", "The remaining notes are on the crystal's structure and ground state.", "The electrons with a U may settle in several states, and this is the lowest that a search found in this cell.", "The ground state's Fermi level lies about 0.3 eV below a gap of about 3.3 eV, with 1 hole between them for every 20 atoms. A functional without exact exchange, or a high symmetry, can spread out a carrier that the real crystal traps.", "The crystal comes out as a metal with its U, which suits insulators: a U favours moments, and an order of charges or orbitals that would open a gap can be missed."]}, "run_times": {"this_property": ["Our DFT code, r²SCAN+U single point with density of states (20 atoms, 6×6×6 k-mesh, 12×12×12 k-mesh for the density of states, spin-polarised): 1.8 min on 16 vCPUs (AMD EPYC)."]}}